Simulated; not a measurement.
{"material": "amorphous SiO₂/largely crystalline HfO₂ with an oxide layer of 50% Ge and 50% Ra", "family": "dipole layers between amorphous silica and largely crystalline hafnia", "design": {"dopant": "Ra", "codopant": "Ge", "share": 50}, "added_cations_1e14_per_cm2": {"Ge": 3.63, "Ra": 3.63}, "method": "Learned potentials made this structure. NEP89 quenched the two films, and PET-MAD relaxed them, and then, with every mass set to 25 u, melted the middle of the stack at 5000 K, held it at 3200 K for 4.5 ps, cooled it to 1400 K in 9 ps and then to 100 K, and relaxed it. r²SCAN at 500 eV (PAW, Γ point, dipole correction) then relaxed it for up to 12 steps, towards 0.12 eV/Å. Atoms tagged 0 stayed where the potentials put them, and those tagged 2 moved as one body. The undoped stacks' and crystalline oxides' values were calculated beforehand in the DFT code, with the same PAW files. A threshold shift is the vacuum step of a blank, which is the same stack with a layer of HfO₂, less this stack's.", "check_against_measurements": "This method missed its check: for six elements, differences between mean shifts were 0.32 V off, where 0.25 was allowed and predicting no change gives 0.44. That supports a large change's direction, and not its size. The other quantities are unchecked. No measured shift was compared for Ge. No measured shift was compared for Ra.", "limits": "There is no silicon channel, gate metal or fixed charge, and the layer was put at the interface by hand. The potentials have no explicit long-range electrostatics. PET-MAD's energies favour large dipoles more than r²SCAN's do, so it probably exaggerates differences between layers. The slab's free faces can set its gap. The melt's height is fixed by an assumed volume for each oxide, which the added thickness mostly repeats.", "note": "This is one small glass. Its step scatters from glass to glass by 0.6 to 1.2 V, depending on the layer, so only the mean of many is a prediction. A state's shares are as the DFT code divides it among the atoms, and another division would give other shares.", "zero_of_the_shifts": "The blank only adds HfO₂ to HfO₂, which should shift nothing, yet its vacuum step lies 0.26 ± 0.05 V from that of the stack with no layer, for an unknown cause. So the zero of these shifts is unsure by about that much, and those from the blank were mostly more negative than the measured ones.", "threshold_shift_of_all_cells_V": {"mean": -0.895, "standard_error": 0.082, "cells": 118, "mean_from_the_stack_with_no_layer": -0.644}, "left_out_of_the_mean_because": "the gap was under 0.2 eV", "r2SCAN": {"vacuum_step_hafnia_less_silica_eV": -0.508, "slab_gap_eV": 0.028, "highest_filled_state_shares": {"Si": 0.02, "O": 0.63, "Hf": 0.01, "Ge": 0.34, "Ra": 0.01}, "lowest_empty_state_shares": {"Si": 0.0, "O": 0.94, "Hf": 0.03, "Ge": 0.02, "Ra": 0.01}, "threshold_shift_V": -1.271, "largest_force_left_eV_per_angstrom": 0.088, "dopants": {"Ge": {"effective_coordination_number": 3.75, "oxygen_bond_angstrom": 1.796, "share_of_its_oxygens_on_Si": 0.5, "share_of_its_oxygens_on_Hf": 0.36}, "Ra": {"effective_coordination_number": 5.71, "oxygen_bond_angstrom": 2.8, "share_of_its_oxygens_on_Si": 0.25, "share_of_its_oxygens_on_Hf": 0.7}}, "Si_O_Si_bridges": 44, "oxygens_on_one_Si": 8, "O_O_bonds": 0}, "structure_from_the_learned_potentials": {"cell_angstrom": [10.5, 10.5, 30.0], "elements": "Si O O Si O O O O O O O O O O Si O O O O Si O Si O Si O O O Si O O Si O Si Si O O O O O Si O O Si Si Si Si Si O O O O O O Si Si O O O Si Si Si Si O O O O O O Si Si O O O O O Hf O O Hf Hf O O O Hf Hf O Hf O Hf O O Hf O O O O O O O O O O Hf Hf O Hf O Hf Hf Hf O O Hf O O O O O O O O Hf O O O O O O Hf O O Hf O Hf Hf O Hf O Hf Hf Hf O O O O Ge O O O O Ra O O Ra Ge Ra O O O Ge Ge Ra O O", "tags": "01100000110010110111111101010010011001101110101111100110110000110000011012222112121222122211122222122121112111112111221112112121122211112221212211111111111111111111", "positions_angstrom": [[5.218, 5.362, 8.242], [0.075, 7.26, 12.591], [8.437, 5.512, 12.719], [4.324, 3.213, 6.353], [1.137, 1.319, 6.169], [6.629, 0.207, 6.371], [0.399, 10.289, 8.323], [4.559, 6.758, 7.683], [1.682, 2.957, 10.817], [2.568, 3.62, 13.383], [2.836, 3.386, 5.711], [2.194, 7.564, 6.899], [1.16, 8.831, 10.135], [7.838, 1.337, 8.488], [1.397, 2.158, 9.441], [7.856, 6.61, 9.483], [4.456, 1.588, 6.482], [8.977, 8.991, 9.909], [6.507, 9.737, 14.138], [7.067, 1.747, 11.792], [5.418, 5.254, 9.83], [2.558, 9.696, 9.985], [2.237, 0.755, 9.645], [5.432, 4.418, 11.233], [0.028, 6.51, 5.75], [0.306, 4.673, 12.841], [10.154, 7.907, 7.904], [1.529, 7.742, 13.244], [5.563, 3.87, 5.477], [4.366, 4.037, 7.775], [1.64, 4.886, 13.764], [4.326, 9.26, 6.53], [7.028, 4.199, 6.179], [8.89, 5.343, 9.293], [8.98, 9.352, 13.802], [3.38, 8.829, 8.895], [7.637, 2.713, 6.387], [3.998, 9.837, 10.888], [4.033, 3.662, 11.313], [1.472, 2.885, 6.447], [1.542, 8.149, 14.815], [7.531, 7.918, 11.823], [5.435, 10.111, 10.028], [0.607, 7.782, 6.58], [9.918, 5.822, 12.135], [0.201, 0.11, 6.702], [7.679, 8.048, 10.236], [6.493, 3.211, 11.44], [1.301, 4.93, 15.311], [6.312, 8.773, 9.758], [3.056, 1.305, 12.401], [1.792, 2.91, 8.039], [9.182, 0.542, 6.39], [6.967, 5.53, 13.492], [8.725, 2.258, 9.542], [9.522, 5.233, 7.8], [8.302, 3.834, 9.496], [10.289, 2.096, 9.265], [10.381, 8.952, 9.136], [7.81, 1.194, 6.887], [5.103, 0.162, 6.923], [3.623, 8.076, 7.469], [9.952, 5.65, 10.509], [6.136, 0.6, 11.094], [5.194, 0.178, 8.531], [0.514, 9.245, 5.866], [6.644, 5.122, 7.474], [0.252, 3.848, 5.974], [9.777, 5.136, 6.213], [2.824, 2.831, 11.986], [2.36, 6.301, 13.266], [8.309, 4.967, 5.491], [9.241, 10.185, 18.637], [5.403, 8.518, 22.698], [5.404, 5.799, 22.514], [1.906, 7.053, 24.096], [1.905, 5.8, 22.514], [3.698, 1.876, 20.814], [8.87, 6.016, 20.283], [5.401, 1.798, 24.087], [7.141, 9.968, 20.873], [3.651, 0.505, 24.452], [3.683, 9.893, 20.826], [7.152, 9.635, 22.984], [0.153, 4.39, 23.002], [1.9, 3.273, 22.705], [3.608, 8.666, 19.087], [7.149, 2.945, 24.522], [8.9, 1.798, 24.09], [8.902, 3.276, 22.709], [5.249, 4.665, 18.85], [3.646, 3.326, 19.447], [0.124, 9.831, 20.858], [7.152, 8.199, 24.518], [1.896, 0.549, 22.501], [8.907, 5.804, 22.52], [8.899, 0.551, 22.501], [1.905, 8.52, 22.698], [1.893, 7.365, 18.754], [0.15, 2.944, 24.523], [5.401, 0.547, 22.5], [2.047, 2.194, 18.909], [3.652, 4.388, 22.994], [1.898, 0.762, 20.393], [0.23, 4.615, 20.83], [5.4, 6.132, 20.315], [3.654, 8.201, 24.517], [1.895, 6.081, 20.409], [9.995, 0.54, 16.737], [0.311, 3.388, 19.133], [7.092, 4.636, 20.822], [3.633, 7.222, 20.651], [5.404, 7.051, 24.097], [7.137, 7.095, 20.211], [2.004, 4.684, 18.829], [7.352, 1.849, 20.027], [7.149, 0.503, 24.457], [3.656, 5.756, 24.469], [5.178, 2.152, 18.771], [0.16, 7.146, 20.679], [7.138, 3.048, 17.054], [3.654, 9.636, 22.98], [8.919, 4.423, 18.896], [7.022, 6.984, 14.314], [7.154, 5.756, 24.474], [5.199, 9.986, 18.706], [8.904, 8.522, 22.706], [9.241, 7.192, 18.624], [8.855, 0.551, 20.405], [5.403, 3.272, 22.703], [0.161, 5.757, 24.477], [1.899, 1.798, 24.089], [0.007, 1.869, 20.412], [6.978, 3.488, 18.925], [5.44, 0.666, 20.299], [0.219, 8.981, 16.994], [0.154, 9.638, 22.982], [0.148, 0.503, 24.457], [8.906, 7.055, 24.102], [0.193, 8.542, 19.11], [7.152, 4.39, 22.999], [10.096, 2.314, 17.561], [3.65, 2.945, 24.518], [0.158, 8.201, 24.516], [5.789, 5.531, 12.352], [7.489, 8.456, 13.478], [1.881, 9.915, 18.951], [6.789, 4.405, 14.565], [4.933, 7.218, 18.5], [3.616, 4.677, 20.92], [9.11, 3.896, 15.577], [8.485, 1.664, 11.019], [1.468, 0.476, 15.97], [5.362, 1.429, 16.198], [1.768, 9.287, 16.173], [3.26, 6.094, 16.574], [7.296, 1.567, 13.377], [9.542, 1.35, 14.891], [2.214, 8.98, 12.449], [8.137, 0.324, 14.441], [3.607, 10.166, 12.977], [7.16, 8.324, 17.655], [3.29, 8.769, 16.844], [7.876, 0.132, 16.235]]}, "structure_after_r2SCAN": {"cell_angstrom": [10.5, 10.5, 30.0], "elements": "Si O O Si O O O O O O O O O O Si O O O O Si O Si O Si O O O Si O O Si O Si Si O O O O O Si O O Si Si Si Si Si O O O O O O Si Si O O O Si Si Si Si O O O O O O Si Si O O O O O Hf O O Hf Hf O O O Hf Hf O Hf O Hf O O Hf O O O O O O O O O O Hf Hf O Hf O Hf Hf Hf O O Hf O O O O O O O O Hf O O O O O O Hf O O Hf O Hf Hf O Hf O Hf Hf Hf O O O O Ge O O O O Ra O O Ra Ge Ra O O O Ge Ge Ra O O", "tags": "01100000110010110111111101010010011001101110101111100110110000110000011012222112121222122211122222122121112111112111221112112121122211112221212211111111111111111111", "positions_angstrom": [[5.218, 5.362, 8.242], [0.008, 7.224, 12.614], [8.336, 5.524, 12.833], [4.324, 3.213, 6.353], [1.137, 1.319, 6.169], [6.629, 0.207, 6.371], [0.399, 10.289, 8.323], [4.559, 6.758, 7.683], [1.656, 2.959, 10.791], [2.454, 3.53, 13.361], [2.836, 3.386, 5.711], [2.194, 7.564, 6.899], [1.16, 8.848, 10.143], [7.838, 1.337, 8.488], [1.376, 2.156, 9.422], [7.814, 6.627, 9.382], [4.456, 1.588, 6.482], [8.972, 8.98, 9.9], [6.3, 9.839, 13.899], [7.037, 1.819, 11.77], [5.37, 5.267, 9.836], [2.548, 9.708, 9.946], [2.247, 0.766, 9.611], [5.383, 4.447, 11.249], [0.028, 6.51, 5.75], [0.184, 4.627, 12.856], [10.154, 7.907, 7.904], [1.486, 7.632, 13.242], [5.563, 3.87, 5.477], [4.366, 4.037, 7.775], [1.55, 4.812, 13.741], [4.326, 9.26, 6.53], [7.028, 4.199, 6.179], [8.842, 5.346, 9.271], [8.81, 9.441, 13.552], [3.38, 8.829, 8.895], [7.637, 2.713, 6.387], [3.98, 9.827, 10.89], [4.021, 3.618, 11.354], [1.472, 2.885, 6.447], [1.508, 7.982, 14.814], [7.482, 7.817, 11.745], [5.432, 10.144, 10.03], [0.607, 7.782, 6.58], [9.796, 5.802, 12.183], [0.201, 0.11, 6.702], [7.66, 8.041, 10.175], [6.494, 3.286, 11.408], [1.255, 4.856, 15.293], [6.306, 8.815, 9.745], [2.969, 1.241, 12.323], [1.792, 2.91, 8.039], [9.182, 0.542, 6.39], [6.833, 5.635, 13.558], [8.709, 2.267, 9.531], [9.522, 5.233, 7.8], [8.264, 3.832, 9.45], [10.272, 2.093, 9.246], [10.381, 8.952, 9.136], [7.81, 1.194, 6.887], [5.103, 0.162, 6.923], [3.623, 8.076, 7.469], [9.823, 5.653, 10.551], [6.09, 0.671, 11.08], [5.194, 0.178, 8.531], [0.514, 9.245, 5.866], [6.644, 5.122, 7.474], [0.252, 3.848, 5.974], [9.777, 5.136, 6.213], [2.778, 2.798, 11.965], [2.297, 6.193, 13.193], [8.309, 4.967, 5.491], [9.173, 10.13, 18.535], [5.333, 8.446, 22.606], [5.335, 5.727, 22.422], [1.837, 6.982, 24.003], [1.836, 5.728, 22.422], [3.61, 1.822, 20.742], [8.936, 5.87, 20.199], [5.331, 1.726, 23.995], [7.073, 9.871, 20.745], [3.582, 0.433, 24.36], [3.618, 9.834, 20.719], [7.082, 9.564, 22.892], [0.084, 4.319, 22.909], [1.831, 3.202, 22.613], [3.535, 8.613, 18.995], [7.08, 2.874, 24.429], [8.83, 1.726, 23.997], [8.833, 3.205, 22.616], [5.167, 4.572, 18.722], [3.574, 3.223, 19.348], [0.046, 9.768, 20.762], [7.082, 8.128, 24.425], [1.827, 0.478, 22.408], [8.837, 5.733, 22.428], [8.83, 0.48, 22.408], [1.835, 8.448, 22.605], [1.82, 7.295, 18.666], [0.081, 2.873, 24.431], [5.332, 0.476, 22.407], [1.991, 2.086, 18.806], [3.583, 4.316, 22.902], [1.821, 0.692, 20.31], [0.143, 4.551, 20.714], [5.195, 6.031, 20.204], [3.585, 8.13, 24.424], [1.824, 6.006, 20.302], [9.939, 0.464, 16.624], [0.254, 3.283, 18.991], [7.042, 4.622, 20.694], [3.522, 7.172, 20.583], [5.334, 6.98, 24.004], [7.08, 6.791, 20.328], [1.938, 4.587, 18.744], [7.291, 1.826, 20.014], [7.08, 0.432, 24.364], [3.587, 5.685, 24.376], [5.128, 2.063, 18.72], [0.123, 7.082, 20.612], [7.08, 2.811, 16.973], [3.584, 9.565, 22.888], [8.863, 4.314, 18.784], [6.861, 7.144, 14.261], [7.084, 5.685, 24.382], [5.129, 9.921, 18.604], [8.834, 8.451, 22.614], [9.112, 7.152, 18.643], [8.792, 0.492, 20.309], [5.334, 3.201, 22.61], [0.091, 5.686, 24.385], [1.83, 1.726, 23.996], [-0.063, 1.803, 20.299], [6.894, 3.368, 18.758], [5.363, 0.585, 20.217], [0.13, 8.859, 16.934], [0.085, 9.567, 22.89], [0.079, 0.432, 24.365], [8.836, 6.983, 24.01], [0.122, 8.486, 19.041], [7.083, 4.319, 22.907], [10.077, 2.227, 17.432], [3.581, 2.874, 24.425], [0.088, 8.129, 24.424], [5.69, 5.562, 12.376], [7.311, 8.547, 13.32], [1.802, 9.85, 18.86], [6.604, 4.613, 14.717], [4.928, 7.167, 18.503], [3.578, 4.621, 20.803], [9.05, 3.879, 15.452], [8.461, 1.696, 11.015], [1.39, 0.322, 15.844], [5.234, 1.019, 16.224], [1.694, 9.146, 16.139], [3.302, 5.965, 16.508], [7.25, 1.679, 13.36], [9.531, 1.314, 14.798], [2.202, 8.889, 12.477], [8.094, 0.394, 14.322], [3.531, 10.126, 12.898], [7.132, 8.257, 17.474], [3.257, 8.725, 16.792], [7.841, -0.009, 16.06]]}, "run_times": ["melt and quench of 2 cells with the learned potential PET-MAD, 64 runs (164 atoms): 2,034 to 4,594 s each on 4 vCPUs (AMD EPYC, Intel Xeon).", "r²SCAN relaxation, 128 runs (164 atoms): 271 to 3,019 s each on 16 vCPUs (AMD EPYC, Intel Xeon).", "HSE06 single point, 4 runs (164 atoms): 438 to 837 s each on 16 vCPUs (AMD EPYC, Intel Xeon)."]}